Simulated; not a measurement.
{"formula": "CuInV4S8", "space_group": "I-4m2", "property": "refractive index and optical absorption", "method": {"name": "r²SCAN by independent particles, moved to HSE06's gap, without excitons, local fields, phonons or spin–orbit coupling", "program": "dft", "known_error": "We have no test on magnets, and in our tests on 54 other crystals with direct gaps over 1.2 eV, it missed the refractive index measured below the gap by 3% on average."}, "notes": ["Spin–orbit coupling, which is left out, may change the gap and this spectrum.", "HSE06 can open a false gap in a magnetic chalcogenide, pnictide or intermetallic compound of V, Cr, Fe, Co or Ni that is really a metal, or make a real gap far too wide: in one of our tests three times the measured one.", "The onsets share the error of HSE06's gap. In our tests on 44 magnetic insulators of 3d metals, HSE06 missed the measured gap, mostly an edge of absorption, by 0.7 eV on average, and was usually too wide.", "The remaining notes are on the crystal's structure and ground state.", "r²SCAN can choose the wrong magnetic order, or give one to a crystal that really has none."], "caution": "Some of these results are doubtful; see the notes after them.", "structure": {"cell": {"a": 7.218, "c": 9.885}, "sites": [["Cu", "2a", 0, 0, 0], ["In", "2c", 0, 0.5, 0.25], ["V", "8i", 0.2622, 0, 0.3557], ["S", "8i", 0.2189, 0, 0.6123], ["S", "8i", 0.2668, 0, 0.1215]], "relaxed_in": "r²SCAN", "starting_structure": "a calculated one, made by putting other elements into a structure from the Materials Project or the Crystallography Open Database and relaxing it with the learned potential PET-OMat"}, "values": {"refractive_index_at_long_wavelengths": 3.15, "electronic_permittivity": 9.94, "refractive_index_at_589_nm": 3.06, "refractive_index_at_589_nm_by_polarisation": {"across c": 2.76, "along c": 3.59}, "birefringence_at_long_wavelengths": 0.038, "birefringence_at_589_nm": 0.831, "abbe_number": null, "onset_of_direct_absorption_at_1_per_μm_eV": 1.63, "onset_above_band_gap_eV": 0.03, "onset_of_direct_absorption_at_10_per_μm_eV": 1.71, "direct_absorption_at_589_nm_per_μm": 21, "efficiency_of_an_ideal_solar_cell_0.5_μm_thick_by_direct_absorption_percent": 29.4}, "ground_state": {"method": "r²SCAN", "program": "dft", "energy_above_hull_meV_per_atom": 0, "magnetic_order": "antiferromagnetic", "kind_of_order_is_decided_in_this_method": false}, "notes_on_the_results": {"notes": ["Every transition is moved up by 0.99 eV, which makes the least direct gap 1.62 eV, as in HSE06. The band gap in HSE06 is 1.60 eV, and without phonons nothing is absorbed between the two.", "The transition across r²SCAN's least direct gap is weak: its Kane energy 2|p|²/m is 0.03 eV, as a mean over polarisations (0.00 across c and 0.08 along c). The first transition at that point whose mean Kane energy is 1 eV or more lies 2.16 eV higher. But absorption is strong just above that gap, so the transition across the least direct gap doesn't describe the edge.", "The polarisations' onsets lie close together: their spread, from where one reaches 1 per μm to where all do, is 0.01 eV.", "Up to 9 eV, the mean ε₂, smoothed by 0.1 eV, has 5 peaks, of which the lowest in energy and the most prominent are 9.5 at 1.9 eV, 6.9 at 3.0 eV, 7.3 at 3.8 eV and 9.7 at 5.2 eV.", "Light of 589 nm lies above the direct gap, so the index there is the real part of a complex one, which we haven't tested and which can change fast with the wavelength. The mean index doesn't rise from 656 nm to 486, where it is 3.57 and 2.83, so it has no Abbe number.", "Sunlight (AM1.5G) offers 25.4 mA/cm² above the band gap of 1.60 eV, of which a film 500 nm thick on a mirror, with no reflection at its front, absorbs 24.6. With only the radiative loss of a perfect absorber with that gap, a film's efficiency would be 29.4%. That is as uncertain as the absorption near the edge.", "The shift exceeds the gap that it corrects, so the strength of the absorption near the edge is uncertain. Where that absorption is strong, the index is uncertain too, even at long wavelengths. In a magnet one shift for all transitions is crude, and those within an ion's own shell, which colour many such crystals, are missing.", "The remaining notes are on the crystal's structure and ground state.", "The crystal's relaxation began in space group F-43m with 14 atoms in the primitive cell, and didn't keep that symmetry.", "The magnetic order is undecided, since the states that were compared may fill their orbitals differently.", "Against the structure on which the magnetic orders were first compared, the lowest one's relaxation strains the crystal by up to 1.9% and shifts atoms by up to 0.11 Å.", "Without a U, the gap in r²SCAN of a compound with moments on an open d shell can be several times too narrow."]}, "run_times": {"this_property": ["HSE06 single point with band energies, 2 runs (28 atoms, 3×3×3 k-mesh, bands at 6 k-points, spin-polarised): 89 to 98 s each on 32 vCPUs (AMD EPYC).", "PBEsol+U single point, 7 runs (28 atoms, 4 k-points, spin-polarised): 24 s to 2.3 min each on 4 vCPUs (AMD EPYC), summing to 7.3 min.", "PBEsol+U search for the lowest filling of the orbitals (28 atoms, 4 k-points, spin-polarised, light settings): 4.5 min on 4 vCPUs (AMD EPYC).", "PBEsol+U single point (28 atoms, 4 k-points, spin-polarised): 12 s on 4 vCPUs (AMD EPYC).", "r²SCAN single point with independent-particle optics (28 atoms, 72 k-points, 273 bands, k·p interpolation between the k-points, spin-polarised): 2.0 min on 16 vCPUs (AMD EPYC).", "r²SCAN single point with independent-particle optics (28 atoms, 72 k-points, 1 k-point for the optics, 79 empty bands, spin-polarised): 1.7 min on 16 vCPUs (AMD EPYC).", "Together these used 3.4 vCPU-hours."]}}